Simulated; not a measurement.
{"title": "On amorphous AlOF, one Al atom takes 2 py", "sort": "ligand addition", "process": "A model of a step in thermal atomic layer etching. Materials and reagents are varied systematically, so this pair needn't be a known or workable etch.", "surface": "amorphous AlOF. The reacting atom is one of the top Al atoms, chosen for its bonds to F. As prepared it has 4 F and 2 O as neighbours, of which 1 F is terminal. But the starting surface here is a rebuilt form that a search found, 0.21 eV below the prepared one in r²SCAN+rVV10, in which the Al atom has 4 F and 2 O as neighbours. An O and an F have also traded sites about 5 Å from that atom, which gives 0.05 eV of that gain.", "notation": "Each energy is that of its equation's right side less the left, so it's negative where energy is released. What isn't in square brackets is a gas. py is pyridine.", "series": [{"series": "On fluorides and fluorinated surfaces, a metal atom takes 2 py", "what_changes": "the surface", "here": "amorphous AlOF"}, {"series": "On amorphous AlOF, one Al atom takes 2 of a neutral base", "what_changes": "the ligand", "here": "py"}, {"series": "On amorphous AlOF, one Al atom takes one py after another", "what_changes": "their number", "here": 2}], "method": {"slab": "The slab is the lowest of 16 melts that were quenched within about 25 ps by the learned potential PET-MAD with D3(BJ). Both its sides were relaxed in r²SCAN+rVV10 before its lowest atoms were held. For this record DFT relaxed all but the 50 held atoms of the slab's 108 (Al₃₆O₃₆F₃₆), in a periodic cell of 11.80 by 11.80 Å at 90° (1.39 nm²) that is 30 Å high.", "dft": "Plane-wave PAW DFT in our DFT code, with a cutoff of 570 eV (around which the plane waves fade out), the Γ point alone, Gaussian smearing of 0.02 eV and a dipole correction. Each gas is one molecule in a box, at the same cutoff. Structures were converged on r²SCAN+rVV10's own forces, to 0.03 eV/Å unless a doubt says otherwise, by our optimiser, in which a learned potential only chooses the next point. Each energy is then a single point with a search for lower electronic states, magnetic ones included. The values in HSE06-D3(BJ), rev-vdW-DF2, RPBE and ωB97M-V are such single points on r²SCAN+rVV10's structures, and not those methods' own minima or saddles. RPBE has no dispersion term, so can put a state that dispersion binds, as it does a large adsorbed molecule, far too high.", "search": "Each changed surface was searched with the potential PET-MAD-S 1.6, learned from r²SCAN without spin, with D3(BJ) added, in 432 to 672 relaxations from random starts, short hot dynamics, ligands placed anew and hops of anions. Only forms in which every ligand is whole and bonded to the reacting atom, and no other metal atom has moved by over 1.6 Å, were counted. Those counts include a deeper search, from new starts and with more moves of anions, for the starting surface, the surface with 1 py on its Al atom, the surface with 2 py on its Al atom and the surface without its Al atom and 3 F. The prepared surface stays the start unless DFT puts another form over 0.1 eV lower. A further search began from a form of the state before that DFT had relaxed. The vacancy was also searched without the limit on moves. More starts were then made from these states' forms and their relatives' (with other ligands, or more or fewer, on this slab or a like one), and most were first relaxed and ranked with a second learned potential. Such a start led DFT to the given form of [the starting surface], [the surface with 1 py on its Al atom], [the surface with 2 py on its Al atom], [the surface without its Al atom and 3 F] and [the surface without its Al atom and 3 F, with its other metal atoms free to change sites]. This record's counts and times leave out that ranking, and the starts that weren't kept. Molecules' shapes and spins were searched with the learned potential OrbMol-v2. DFT relaxed the lowest one or few of each, and its own lowest is given. A lower form may exist."}, "known_errors": ["This sort of step hasn't been checked against measurements on surfaces.", "A search with twice the effort and another seed led DFT to a form of one of the changed surfaces over 0.1 eV lower in 11 of 46 repeated cases (by up to 1.33 eV). Those repeats were made without any deeper search. On halides, slabs with 1.5 to 2.1 times the atoms changed 12 cases' energies by 0.076 eV on average (2.1% of their mean size), and by at most 0.22. VASP, on the same structures and where it found the same total moments, changed 26 cases' energies by 0.035 eV on average (1.3% of their mean size), and by at most 0.18. A finer k-mesh changed 24 cases' energies by 0.007 eV on average (0.2% of their mean size), and by at most 0.08.", "With two or more ligands on the atom, one search alone can miss a far lower form. ", "Molecules and crystals passed our check of the changes between like cases, against measured or tabulated enthalpies, which include the vibrations that these energies lack. r²SCAN+rVV10's mean errors, with their shares of the enthalpies' mean size, were 0.17 eV (5%) for 19 sublimations of halides, 0.10 eV (9%) for 13 gaseous dimers and adducts, 0.31 eV (33%) for 9 gas reactions that each exchange two to four F for Cl (half of it from InF₃ alone) and 0.33 eV (35%) for 4 reactions that form gaseous acetylacetonates. In the first two groups its values mostly lie above the enthalpies. On r²SCAN+rVV10's structures the four shares were 4, 8, 50 and 52% in HSE06-D3(BJ); 11, 10, 39 and 46% in rev-vdW-DF2; 43, 42, 41 and 53% in RPBE; 4, 5, 35 and 24% in ωB97M-V.", "Energies are electronic ones, extrapolated to no smearing, with no zero-point, thermal or entropy terms and no spin–orbit coupling. They hold for this slab and coverage, and the slab's size wasn't varied for this case.", "These are differences between minima. No barrier was calculated, nor any decomposition of the ligands, and each gas is the one written molecule, though some would condense or form larger ones."], "doubts": ["An amorphous surface has many unlike sites, and this is one site of one small model."], "values": [{"quantity": "energy to take up the last ligand", "definition": "[the surface with 1 py on its Al atom] + pyridine → [the surface with 2 py on its Al atom]", "eV": {"r²SCAN+rVV10": 0.4, "HSE06-D3(BJ)": 0.42, "rev-vdW-DF2": 0.18, "RPBE": 0.26, "ωB97M-V": 0.41}, "agreement": "The 4 methods with dispersion agree on the sign, and span 0.24 eV, or 60% of r²SCAN+rVV10's value. RPBE, without dispersion, has the same sign as r²SCAN+rVV10."}, {"quantity": "energy for the atom to leave with its ligands", "definition": "[the surface with 2 py on its Al atom] → [the surface without its Al atom and 3 F] + AlF₃(py)₂", "eV": {"r²SCAN+rVV10": 3.86, "HSE06-D3(BJ)": 3.67, "rev-vdW-DF2": 3.2, "RPBE": 0.95, "ωB97M-V": 3.79}, "agreement": "The 4 methods with dispersion agree on the sign, and span 0.66 eV, or 17% of r²SCAN+rVV10's value. RPBE, without dispersion, has the same sign as r²SCAN+rVV10."}, {"quantity": "energy for the atom to leave as its plain halide", "definition": "[the starting surface] → [the surface without its Al atom and 3 F] + AlF₃", "eV": {"r²SCAN+rVV10": 5.57, "HSE06-D3(BJ)": 5.24, "rev-vdW-DF2": 4.59, "RPBE": 2.79, "ωB97M-V": 5.41}, "agreement": "The 4 methods with dispersion agree on the sign, and span 0.98 eV, or 18% of r²SCAN+rVV10's value. RPBE, without dispersion, has the same sign as r²SCAN+rVV10."}, {"quantity": "energy of the whole removal from this site", "definition": "[the starting surface] + 2 pyridine → [the surface without its Al atom and 3 F] + AlF₃(py)₂", "eV": {"r²SCAN+rVV10": 2.66, "HSE06-D3(BJ)": 2.5, "rev-vdW-DF2": 1.99, "RPBE": 0.86, "ωB97M-V": 2.64}, "agreement": "The 4 methods with dispersion agree on the sign, and span 0.67 eV, or 25% of r²SCAN+rVV10's value. RPBE, without dispersion, has the same sign as r²SCAN+rVV10."}, {"quantity": "energy of the vacancy's healing", "definition": "[the surface without its Al atom and 3 F] → [the surface without its Al atom and 3 F, with its other metal atoms free to change sites]", "eV": {"HSE06-D3(BJ)": -0.72, "rev-vdW-DF2": -0.57, "RPBE": -0.14, "ωB97M-V": -0.73}}], "notes": ["In the search for the surface with 1 py on its Al atom, the learned potential met a form 0.48 eV below the given one, in which a ligand was no longer bonded to the reacting atom, and which DFT didn't calculate. That form was passed over, so the state may be metastable.", "With 1 py, 1 of the surface's own O has changed site. That state's energy includes this, on which the methods can differ much.", "In the search for the surface with 2 py on its Al atom, the learned potential met a form 2.11 eV below the given one, in which a ligand was no longer bonded to the reacting atom, and which DFT didn't calculate. That form was passed over, so the state may be metastable.", "With 2 py, 2 of the surface's own O have changed site. That state's energy includes this, on which the methods can differ much.", "With 2 py, the Al atom has moved 2.0 Å from its place in the rebuilt surface, and is already partly removed.", "Around the vacancy, 1 of the surface's own O has changed site. That state's energy includes this, on which the methods can differ much.", "In r²SCAN+rVV10 the last py's uptake costs energy. Only forms that hold it on this Al atom were counted, so that state may be a forced one, whose energy includes the cost of opening the site, or a lower form was missed. The bonds that tie the atom to the surface fall from 5 to 4.", "The energies of leaving and removal are to the vacancy at the atom's own site. Adding the energy of healing gives them once its neighbours have moved."], "states": {"about": "All of these are r²SCAN+rVV10's, unless a key names another method. An atom's number is its place in the cell, and a bonded neighbour is any atom within about 1.3 times the sum of the covalent radii. A slab's gap and edges are those of the whole thin slab at its k-points, surface states and underside included, so they aren't the material's own. Where a molecule has no bound empty level, its LUMO is a state of its box. The dipole is the whole cell's, and is positive where its positive end is on top. Numbers differ from state to state. Positions are those of the reacting atom, its ligands and their bonded neighbours, or of the atoms around a vacancy, with the vacuum along +z.", "each": [{"state": "the starting surface", "formula": "Al₃₆O₃₆F₃₆", "other_starts_relaxed_by_dft_lie_higher_by_eV": [0.05, 0.17, 0.21], "bonded_neighbours_Å": {"Al1": "F51 1.67, F59 1.93, F38 1.97, F57 2.10, O92 1.83, O83 1.92"}, "bonds_that_tie_it_to_the_surface_Å": {"Al1": [1.83, 1.92, 1.93, 1.97, 2.1]}, "bader_charges_e": {"Al1": 2.63}, "gap_eV": {"r²SCAN+rVV10": 4.72, "HSE06-D3(BJ)": 5.81}, "band_edges_from_the_vacuum_eV": {"r²SCAN+rVV10": {"highest_filled": -8.17, "lowest_empty": -3.46}, "HSE06-D3(BJ)": {"highest_filled": -9.03, "lowest_empty": -3.23}}, "dipole_e_Å": -0.18, "positions_Å": "Al1 8.30 4.44 13.32; F38 10.25 4.76 13.24; F51 8.59 3.05 14.20; F57 8.59 6.01 14.68; F59 6.50 4.71 13.95; O83 7.48 3.70 11.75; O92 8.21 5.95 12.31"}, {"state": "the surface with 1 py on its Al atom", "formula": "Al₃₆C₅H₅NO₃₆F₃₆", "other_starts_relaxed_by_dft_lie_higher_by_eV": [0.17, 0.42, 0.49, 0.73, 0.93], "bonded_neighbours_Å": {"Al1": "O92 1.80, O83 1.92, F59 1.91, F38 1.92, F57 1.93, N109 2.00"}, "bonds_that_tie_it_to_the_surface_Å": {"Al1": [1.8, 1.91, 1.92, 1.92, 1.93]}, "ligands'_bonds_to_metal_atoms_Å": ["py: N109–Al1 2.00"], "rise_from_its_starting_place_Å": 0.03, "bader_charges_e": {"Al1": 2.61, "N109": -1.47, "sum over the ligands": 0.08}, "gap_eV": {"r²SCAN+rVV10": 3.42, "HSE06-D3(BJ)": 4.65}, "dipole_e_Å": 0.4}, {"state": "the surface with 2 py on its Al atom", "formula": "Al₃₆C₁₀H₁₀N₂O₃₆F₃₆", "other_starts_relaxed_by_dft_lie_higher_by_eV": [0.52, 0.55, 0.58, 0.67, 0.85, 0.85, 0.97, 1.01], "bonded_neighbours_Å": {"Al1": "F59 1.80, F51 1.82, F56 2.10, O92 1.91, N109 1.99, N120 2.03"}, "bonds_that_tie_it_to_the_surface_Å": {"Al1": [1.8, 1.82, 1.91, 2.1]}, "ligands'_bonds_to_metal_atoms_Å": ["py: N109–Al1 1.99", "py: N120–Al1 2.03"], "rise_from_its_starting_place_Å": 1.75, "bader_charges_e": {"Al1": 2.6, "N109": -1.48, "N120": -1.45, "sum over the ligands": 0.11}, "gap_eV": {"r²SCAN+rVV10": 3.74, "HSE06-D3(BJ)": 4.98}, "band_edges_from_the_vacuum_eV": {"r²SCAN+rVV10": {"highest_filled": -6.22, "lowest_empty": -2.48}, "HSE06-D3(BJ)": {"highest_filled": -7.07, "lowest_empty": -2.1}}, "dipole_e_Å": 1.41, "positions_Å": "Al1 7.45 3.90 15.07; F51 8.16 2.79 13.83; F56 7.20 1.94 15.76; F59 5.79 3.62 14.42; O92 7.18 5.55 14.14; N109 9.21 3.97 15.98; C110 9.57 5.01 16.74; C111 10.85 5.18 17.22; C112 11.81 4.23 16.93; C113 11.44 3.11 16.20; C114 10.14 3.02 15.74; H115 8.80 5.75 16.94; H116 11.09 6.08 17.78; H117 12.84 4.35 17.24; H118 12.15 2.32 15.97; H119 9.83 2.17 15.15; N120 6.49 4.47 16.77; C121 5.47 5.35 16.69; C122 4.66 5.65 17.77; C123 4.90 5.02 18.98; C124 5.95 4.11 19.07; C125 6.71 3.86 17.94; H126 5.30 5.82 15.73; H127 3.86 6.36 17.63; H128 4.29 5.23 19.85; H129 6.17 3.59 19.99; H130 7.52 3.14 17.96"}, {"state": "pyridine", "formula": "C₅H₅N", "bader_charges_e": {"N1": -1.24}}, {"state": "the surface without its Al atom and 3 F", "formula": "Al₃₅O₃₆F₃₃", "other_starts_relaxed_by_dft_lie_higher_by_eV": [0.07, 0.2, 0.29, 0.48], "bonded_neighbours_Å": {"F53": "Al2 1.87, Al7 2.02, Al22 2.11", "F55": "Al20 1.65", "O79": "Al6 1.68, Al22 1.73", "F37": "Al30 1.81, Al2 2.04", "Al22": "O79 1.73, O78 1.76, O81 1.82, O70 1.88, F53 2.11", "Al2": "O77 1.79, O100 1.83, O98 1.85, F53 1.87, F37 2.04", "Al30": "O94 1.76, O83 1.76, F37 1.81, F41 1.97, F54 2.11", "Al7": "O77 1.74, O97 1.76, O70 1.77, O83 1.82, F53 2.02"}, "gap_eV": {"r²SCAN+rVV10": 4.29, "HSE06-D3(BJ)": 5.41}, "dipole_e_Å": -0.19, "positions_Å": "Al2 20.20 7.27 13.61; Al7 21.09 7.03 10.95; Al22 18.78 5.18 10.91; Al30 23.31 5.81 12.74; F37 21.96 6.26 13.87; F53 20.14 5.91 12.34; F55 18.23 4.63 14.16; O79 19.24 3.65 11.57"}, {"state": "AlF₃(py)₂", "formula": "AlC₁₀H₁₀N₂F₃", "bonded_neighbours_Å": {"Al1": "F2 1.69, F3 1.69, F4 1.69, N5 2.07, N16 2.07"}, "bader_charges_e": {"Al1": 2.6, "F2": -0.89, "F3": -0.89, "F4": -0.89, "N5": -1.39, "N16": -1.39}, "homo_lumo_gap_eV": {"r²SCAN+rVV10": 5.01, "HSE06-D3(BJ)": 5.8}, "positions_Å": "Al1 8.05 10.78 10.79; F2 8.32 9.63 9.57; F3 6.45 11.01 11.28; F4 9.33 11.65 11.48; N5 7.84 12.26 9.35; C6 7.29 11.96 8.17; C7 7.04 12.93 7.21; C8 7.38 14.25 7.48; C9 7.95 14.55 8.71; C10 8.17 13.53 9.62; H11 7.06 10.92 8.01; H12 6.60 12.64 6.27; H13 7.20 15.02 6.75; H14 8.23 15.56 8.96; H15 8.62 13.70 10.59; N16 8.29 9.32 12.23; C17 9.49 9.09 12.80; C18 9.69 8.06 13.70; C19 8.63 7.24 14.03; C20 7.39 7.48 13.45; C21 7.26 8.53 12.55; H22 10.27 9.78 12.51; H23 10.67 7.92 14.13; H24 8.76 6.43 14.74; H25 6.53 6.86 13.68; H26 6.32 8.77 12.08"}, {"state": "AlF₃", "formula": "AlF₃", "bonded_neighbours_Å": {"Al1": "F4 1.63, F3 1.63, F2 1.63"}, "bader_charges_e": {"Al1": 2.6, "F4": -0.87}}, {"state": "the surface without its Al atom and 3 F, with its other metal atoms free to change sites", "formula": "Al₃₅O₃₆F₃₃", "other_starts_relaxed_by_dft_lie_higher_by_eV": [0.17, 0.2, 0.35, 0.63, 0.95, 1.04], "bonded_neighbours_Å": {"Al34": "F50 1.65, O79 1.75, O88 1.78, O98 1.83", "F50": "Al34 1.65", "O88": "Al34 1.78, Al7 1.92, Al2 2.00, Al22 2.03", "O79": "Al34 1.75, Al6 1.76, Al22 1.91", "Al2": "O77 1.76, O98 1.86, O88 2.00, F54 1.80, F37 1.88", "F37": "Al30 1.85, Al2 1.88", "Al20": "F40 1.66, O81 1.78, O86 1.79, O98 1.84", "Al30": "O83 1.74, O94 1.74, F37 1.85, F41 1.93, F55 2.10"}, "gap_eV": {"r²SCAN+rVV10": 4.68, "HSE06-D3(BJ)": 5.76}, "dipole_e_Å": -0.18}]}, "run_times": ["r²SCAN+rVV10 relaxation in our DFT code, with the learned potential PET-MAD choosing the steps, 32 runs (104 to 130 atoms): 40 to 389 s each on 16 vCPUs (AMD EPYC, AMD EPYC 9755, Intel Xeon, Intel Xeon 6975P-C).", "r²SCAN+rVV10 single point in our DFT code, with a search for lower electronic states, 32 runs (104 to 130 atoms): 45 to 381 s each on 16 vCPUs (AMD EPYC, AMD EPYC 9755, Intel Xeon, Intel Xeon 6975P-C).", "search for low forms with the learned potential PET-MAD and D3(BJ), 12 runs (104 to 130 atoms): 757 to 5,637 s each on 16 vCPUs (AMD EPYC, Intel Xeon).", "search for low forms with the learned potential PET-MAD and D3(BJ) (108 atoms): 3,454 s on 32 vCPUs (AMD EPYC).", "rev-vdW-DF2 single point in our DFT code, with a search for lower electronic states, 5 runs (104 to 130 atoms): 74 to 115 s each on 16 vCPUs (AMD EPYC 9755).", "RPBE single point in our DFT code, with a search for lower electronic states, 5 runs (104 to 130 atoms): 40 to 67 s each on 16 vCPUs (AMD EPYC 9755).", "HSE06-D3(BJ) single point in our DFT code, with a search for lower electronic states, 5 runs (104 to 130 atoms): 12 to 23 s each on one H100.", "ωB97M-V single point in our DFT code, with a search for lower electronic states, 5 runs (104 to 130 atoms): 28 to 35 s each on one H100.", "search for a molecule's low forms with the learned potential OrbMol-v2, 3 runs (4 to 26 atoms): 21 to 144 s each on 8 vCPUs (AMD EPYC, Intel Xeon).", "r²SCAN+rVV10 relaxation of a molecule in our DFT code, with the learned potential OrbMol-v2 choosing the steps, 3 runs (4 to 26 atoms): 13 to 208 s each on 16 vCPUs (AMD EPYC).", "r²SCAN+rVV10 single point of a molecule in our DFT code, with a search for lower electronic states, 2 runs (4 to 11 atoms): 29 to 74 s each on 8 vCPUs (AMD EPYC).", "rev-vdW-DF2 single point of a molecule in our DFT code, with a search for lower electronic states, 2 runs (4 to 11 atoms): 18 to 30 s each on 8 vCPUs (AMD EPYC).", "RPBE single point of a molecule in our DFT code, with a search for lower electronic states, 2 runs (4 to 11 atoms): 10 to 16 s each on 8 vCPUs (AMD EPYC).", "HSE06-D3(BJ) single point of a molecule in our DFT code, with a search for lower electronic states, 2 runs (4 to 11 atoms): 20 to 37 s each on 8 vCPUs (AMD EPYC).", "ωB97M-V single point of a molecule in our DFT code, with a search for lower electronic states, 2 runs (4 to 11 atoms): 63 to 92 s each on 8 vCPUs (AMD EPYC).", "r²SCAN+rVV10 single point of a molecule in our DFT code, with a search for lower electronic states (26 atoms): 114 s on 16 vCPUs (AMD EPYC).", "rev-vdW-DF2 single point of a molecule in our DFT code, with a search for lower electronic states (26 atoms): 95 s on 16 vCPUs (Intel Xeon).", "RPBE single point of a molecule in our DFT code, with a search for lower electronic states (26 atoms): 48 s on 16 vCPUs (Intel Xeon).", "HSE06-D3(BJ) single point of a molecule in our DFT code, with a search for lower electronic states (26 atoms): 11 s on one H200.", "ωB97M-V single point of a molecule in our DFT code, with a search for lower electronic states (26 atoms): 22 s on one H200."]}